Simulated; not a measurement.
{"formula": "In3AlSb4", "space_group": "P-43m", "property": "surface energy and band edges", "of": {"face": "(2 1 0)", "terminations": ["Sb, with 2 In at 0.65 Å beneath it as cut", "Sb, with InAl at 0.69 Å beneath it as cut"]}, "method": {"name": "r²SCAN+rVV10 on a slab, with HSE06 for the band edges that are marked so", "program": "dft", "known_error": "In our tests on ten faces, ionisation energies were on average 0.4 eV off in HSE06 and 0.8 in r²SCAN, and up to 1.1 and 1.7 too low (MgO), and seven faces' affinities 0.3 and 0.4 eV off on average, and up to 0.9 and 1.2; the surface energy is untested."}, "notes": ["The cut parts a slightly buckled plane of atoms, and a face that ends in the whole plane can have very different values.", "The cut breaks 7.6 In–Sb (2.82 Å) and 1.1 Al–Sb (2.69 Å) bonds per nm², for the two new faces together.", "The slab's two sides differ, so its energy and stress are their means, and any pair of numbers is in the order of the terminations.", "The slab is bare and stoichiometric. A learned potential (PET-OMat) chose its cut and starting positions, from which r²SCAN+rVV10 relaxed it, with its middle held. A reconstruction may have been missed.", "The remaining notes are on the crystal's structure and ground state.", "Without spin–orbit coupling, a narrow gap in r²SCAN+rVV10 of a compound of Sb, Te, Hg or Tl can be too wide as well as too narrow.", "With spin–orbit coupling a gap in r²SCAN+rVV10 is usually too narrow, so it needn't be nearer the real one than the gap without."], "caution": "Some of these results are doubtful; see the notes after them.", "values": {"mean_surface_energy_J_per_m2": 0.73, "ionisation_energy_eV": [4.45, 4.51], "electron_affinity_eV": [3.86, 3.92], "ionisation_energy_hse06_eV": [4.53, 4.6], "electron_affinity_hse06_eV": [3.69, 3.75], "mean_tensile_surface_stress_averaged_over_directions_N_per_m": 1.0, "outer_atoms_move_out_from_slab_middle_A": [{"Sb": -0.24}, {"Sb": -0.27}]}, "structure": {"cell": {"a": 6.427}, "sites": [["In", "3c", 0, 0.5, 0.5], ["Al", "1a", 0, 0, 0], ["Sb", "4e", 0.2415, 0.2415, 0.2415]], "relaxed_in": "r²SCAN+rVV10", "starting_structure": "an ordered model of a disordered alloy, made by putting other elements into a structure from the Materials Project or the Crystallography Open Database and relaxing it with the learned potential PET-OMat", "slab": {"atoms": 48, "thickness_A": 17.2, "surface_cell": {"a": 6.43, "b": 14.37, "gamma": 90.0}}}, "ground_state": {"method": "r²SCAN+rVV10", "program": "dft", "energy_above_hull_meV_per_atom": 6, "magnetic_order": "none"}, "notes_on_the_results": {"notes": ["Relaxing forms new Sb–Sb bonds of 2.95 Å.", "It moves In atoms by up to 1.6 Å, so the values are of a face that has rearranged, and may no longer end as it was cut.", "The values leave out spin–orbit coupling, which takes the crystal's gap from 0.59 to 0.38 eV, and can move both band edges.", "Another cut of this face gives 0.78 J/m², as the mean of its two sides.", "Another cut of this face gives 0.8 J/m².", "The remaining notes are on the crystal's structure and ground state.", "Another structure of this formula, one built by analogy with a form of In₃GaSb₄, in space group I-42m, lies 5 meV per atom below the crystal."]}, "run_times": {"this_property": ["The learned potential PET-OMat, first guess at the structure, which DFT may not use (8 atoms): 9 s on 4 vCPUs (AMD EPYC).", "The learned potential PET-OMat, screening and relaxations of candidate slabs, 4 runs (at most 128 atoms): from 39 s (1 face) to 3.3 min (9 faces) on 16 vCPUs, summing to 6.4 min.", "r²SCAN+rVV10 single point, 20 runs: from 15 s (24 atoms, 25 k-points, cell with vacuum) to 7.8 min (96 atoms, 20 k-points, cell with vacuum) on 16 vCPUs (AMD EPYC), summing to 36 min.", "r²SCAN+rVV10 single point, 10 runs: from 11 s (8 atoms, 160 k-points) to 79 s (8 atoms, 828 k-points) on 4 vCPUs (AMD EPYC), summing to 4.4 min.", "r²SCAN+rVV10 relaxation in a fixed cell, 11 runs (cell with vacuum): from 13 s (16 atoms, 16 k-points, 4 steps) to 7.0 min (96 atoms, 9 k-points, 6 steps) on 16 vCPUs, summing to 24 min.", "r²SCAN+rVV10 single point with band energies, 5 runs (cell with vacuum): from 20 s (24 atoms, 25 k-points, bands at 11 k-points) to 10 min (96 atoms, 20 k-points, bands at 14 k-points) on 16 vCPUs (AMD EPYC), summing to 19 min.", "r²SCAN+rVV10 single point with band energies, 2 runs (8 atoms, bands at 1 k-point): 6 s (54 k-points) and 7 s (5×5×5 k-mesh) on 4 vCPUs (AMD EPYC).", "HSE06 single point with band energies (8 atoms, 54 k-points, bands at 2 k-points): 41 s on 16 vCPUs (AMD EPYC).", "HSE06 single point, 3 runs (cell with vacuum): from 3.2 min (16 atoms, 9 k-points) to 26 min (32 atoms, 6 k-points) on 16 vCPUs (AMD EPYC), summing to 37 min.", "HSE06 single point, 2 runs (64 atoms, 4 k-points, cell with vacuum): 38 min to 2.4 h each on 32 vCPUs.", "Together these used 129 vCPU-hours.", "These runs were for 6 cuts of its faces together."]}}